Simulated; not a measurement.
{"formula": "Y3Ag3SnS8", "space_group": "R-3m", "property": "Seebeck coefficient against doping and temperature", "of": {"carriers": "electrons"}, "method": {"name": "Boltzmann equation at a constant relaxation time, on HSE06's bands with spin–orbit coupling, as our own script fitted them to its levels and r²SCAN's", "program": "The DFT code and BoltzTraP2 26.3.1", "known_error": "In our tests on 16 doped crystals with gaps under 1 eV in r²SCAN, it missed 66 measured coefficients by 20 μV/K in the median, and nine in ten by under 70."}, "notes": ["BoltzTraP2 interpolated the bands from 257 k-points that symmetry leaves distinct, and misses further points near the edges by about 1 meV.", "Each mass is that of one parabolic band with as many electrons and the same conductivity or Seebeck coefficient. Those are of the electrons alone, and count the undoped crystal's own among them.", "The values without an axis are for grains of all orientations side by side.", "While one sign of carrier conducts, the coefficient depends on how the relaxation time changes with energy, and not on its length. The second set of values has scattering in proportion to the density of states, which in doped crystals missed measurements by more, nearly always falling short, and sometimes had the wrong sign.", "Doping only moves the Fermi level in the static crystal's bands, which is crude at 10²¹ per cm³. Phonon drag and polarons are left out, and whether the crystal can be so doped or so heated isn't calculated.", "The remaining notes are on the crystal's structure and ground state.", "r²SCAN puts Cu's and Ag's filled d levels too high, so such a compound's gap is typically 0.6 to 1.1 eV too narrow, and can close."], "caution": "Some of these results are doubtful; see the notes after them.", "values": {"net_doping_per_cm3": [1e+18, 1e+19, 1e+20, 1e+21], "seebeck_coefficient_microvolt_per_K": {"300 K": [-414, -224, -88, null], "600 K": [-520, -325, -152, null], "900 K": [-545, -380, -194, null]}, "seebeck_coefficient_with_scattering_by_density_of_states_microvolt_per_K": {"300 K": [-351, -166, -40, null], "600 K": [-450, -256, -99, null], "900 K": [-506, -319, -146, null]}, "seebeck_coefficient_by_axis_microvolt_per_K": {"a": {"300 K": [-415, -226, -90, null], "600 K": [-523, -328, -154, null], "900 K": [-559, -383, -196, null]}, "c": {"300 K": [-390, -199, -45, null], "600 K": [-467, -270, -87, null], "900 K": [-270, -308, -120, null]}}, "conductivity_over_relaxation_time_1e18_per_ohm_m_s": {"300 K": [0.068, 0.67, 6.2, null], "600 K": [0.063, 0.63, 6.0, null], "900 K": [0.062, 0.59, 5.7, null]}, "conductivity_over_relaxation_time_by_axis_1e18_per_ohm_m_s": {"a": {"300 K": [0.095, 0.94, 8.8, null], "600 K": [0.09, 0.89, 8.6, null], "900 K": [0.089, 0.86, 8.3, null]}, "c": {"300 K": [0.015, 0.14, 0.86, null], "600 K": [0.01, 0.097, 0.67, null], "900 K": [0.0087, 0.07, 0.52, null]}}, "undoped_seebeck_coefficient_microvolt_per_K": {"600 K": -122, "900 K": -85}, "undoped_seebeck_coefficient_with_scattering_by_density_of_states_microvolt_per_K": {"600 K": -730, "900 K": -490}, "undoped_seebeck_coefficient_by_axis_microvolt_per_K": {"a": {"600 K": -350, "900 K": -249}, "c": {"600 K": 815, "900 K": 655}}, "undoped_conductivity_over_relaxation_time_1e18_per_ohm_m_s": {"600 K": 0.00032, "900 K": 0.017}, "undoped_conductivity_over_relaxation_time_by_axis_1e18_per_ohm_m_s": {"a": {"600 K": 0.00038, "900 K": 0.021}, "c": {"600 K": 0.00019, "900 K": 0.0094}}, "undoped_carriers_of_each_sign_per_cm3": {"600 K": 2900000000000000.0, "900 K": 1.7e+17}, "fermi_level_above_the_conduction_band_bottom_eV": {"300 K": [-0.06, 0.01, 0.13, null], "600 K": [-0.18, -0.05, 0.11, null], "900 K": [-0.32, -0.14, 0.07, null]}, "conductivity_mass_in_electron_masses": {"300 K": [0.41, 0.42, 0.46, null], "600 K": [0.45, 0.45, 0.47, null], "900 K": [0.47, 0.48, 0.49, null]}, "seebeck_mass_in_electron_masses": {"300 K": [0.54, 0.55, 0.66, null], "600 K": [0.61, 0.62, 0.67, null], "900 K": [0.64, 0.64, 0.65, null]}, "highest_power_factor_over_relaxation_time_1e10_W_per_m_K2_s": {"300 K": 4.8, "600 K": 14, "900 K": 23}, "doping_at_that_power_factor_per_cm3": {"300 K": 1e+20, "600 K": 1e+20, "900 K": 2e+20}, "seebeck_coefficient_at_that_power_factor_microvolt_per_K": {"300 K": -75, "600 K": -130, "900 K": -152}, "with_a_coefficient_of_at_least_100_microvolt_per_K": {"highest_power_factor_over_relaxation_time_1e10_W_per_m_K2_s": {"300 K": 4.6}, "doping_at_that_power_factor_per_cm3": {"300 K": 7e+19}, "seebeck_coefficient_at_that_power_factor_microvolt_per_K": {"300 K": -102}}, "gap_of_these_bands_eV": 1.05}, "structure": {"cell": {"a": 7.89, "c": 18.86}, "sites": [["Ag", "9d", 0.5, 0, 0.5], ["Y", "9e", 0.5, 0, 0], ["Sn", "3a", 0, 0, 0], ["S", "6c", 0, 0, 0.2554], ["S", "18h", 0.1564, 0.8436, 0.0779]], "relaxed_in": "r²SCAN", "starting_structure": "a calculated one from the Alexandria database"}, "ground_state": {"method": "r²SCAN", "program": "dft", "energy_above_hull_meV_per_atom": 43, "magnetic_order": "none"}, "notes_on_the_results": {"notes": ["The bands are r²SCAN's, corrected by a fit to HSE06's own levels at 34 k-points. Near the edges the fit misses a point that is left out of it by about 4 meV, on average.", "The bands have a gap of 1.05 eV, against a gap of 0.44 eV in r²SCAN with spin–orbit coupling.", "Within 0.3 eV of their bottom, the conduction bands have minima at Γ (one valley).", "The undoped crystal's own electrons and holes change the coefficient by 10 μV/K or more up to 10¹⁸ per cm³ at 900 K, and the second set's often at heavier doping and lower temperature too. Those values hang on the gap, and on giving electrons and holes the same relaxation time.", "The undoped values hang on the gap, and the coefficient above all on the assumption that electrons and holes have the same relaxation time. At 600 K they hold only for a perfect crystal, since a real one's defects can outnumber so few carriers. At 600 K the coefficient can be tens of μV/K off, since the sums count no state over 18 kT from the Fermi level. At 300 K the gap is too wide for the sums to give them.", "A null Seebeck coefficient at one doping is where the Fermi level would lie over 0.5 eV beyond the gap, which wasn't calculated.", "The highest power factor is sought among the dopings of 10¹⁷ to 10²¹ per cm³ that give the coefficient the carriers' own sign, and leave the Fermi level within 0.5 eV of the gap. At 300 K its coefficient is under 100 μV/K in size, so the carriers' own conduction of heat would leave a poor thermoelectric."]}, "run_times": {"this_property": ["r²SCAN+SOC single point with band energies, 8 runs (15 atoms, 4×4×4 k-mesh): from 16 s (bands at 4 k-points) to 92 s (bands at 80 k-points) on 16 vCPUs, summing to 5.2 min.", "Gaussian-process model of a hybrid's correction to the bands, 3 runs: 1 to 2 s each on 4 vCPUs (Intel Xeon), summing to 4 s.", "HSE06+SOC single point with band energies, 3 runs (15 atoms, 16 k-points, light settings): from 3.0 min (bands at 9 k-points) to 4.3 min (bands at 12 k-points) on 32 vCPUs (Intel Xeon), summing to 11 min.", "BoltzTraP2, band interpolation and Boltzmann transport (15 atoms, 8 bands, 257 irreducible k-points): 3 s on 4 vCPUs (Intel Xeon).", "BoltzTraP2, band interpolation and search for valleys (15 atoms, 8 bands, 257 irreducible k-points): 2 s on 4 vCPUs (Intel Xeon).", "Together these used 7.4 vCPU-hours."]}}